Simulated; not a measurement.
{"formula": "Zr4CoC2", "space_group": "Cmcm", "property": "altermagnetism and spin splitting", "method": {"name": "r²SCAN", "program": "dft", "known_error": "Its classing of a given order agreed with a second analysis for all 137 antiferromagnets in our tests, so it is as sure as the calculated order and structure."}, "notes": ["The remaining notes are on the crystal's structure and ground state.", "r²SCAN puts the magnetic metals Cr, Fe and Co too low in energy beside many of their compounds, so one that has been made can seem unstable, most of all where that element is among its competing phases."], "caution": "The crystal's structure or ground state is in some doubt; see the notes after the results.", "structure": {"cell": {"a": 3.33, "b": 11.128, "c": 11.88}, "sites": [["Zr", "4a", 0, 0, 0], ["Zr", "4c", 0, 0.4398, 0.25], ["Zr", "8f", 0, 0.27, 0.6111], ["Co", "4c", 0, 0.1118, 0.25], ["C", "8f", 0, 0.3648, 0.0602]], "relaxed_in": "r²SCAN", "starting_structure": "a calculated one from the Alexandria database"}, "values": {"is_altermagnet": false, "largest_spin_moment_within_a_sphere_μB": 0.82}, "ground_state": {"method": "r²SCAN", "program": "dft", "energy_above_hull_meV_per_atom": 81, "magnetic_order": "antiferromagnetic"}, "notes_on_the_results": {"notes": ["In the calculated order, spins are parallel out to 3.33 Å, and opposed in all of the Co–Co pairs at 5.81 Å and in all at 6.44 Å. The real crystal's pattern can be another.", "It isn't an altermagnet, since a translation takes one spin's atoms to the other's, which makes the two spins' bands the same at every k-point. None of the orders that were searched is one.", "The remaining notes are on the crystal's structure and ground state.", "DFT often gives a metal weak moments that the real one lacks, so this one's may not be real."]}}